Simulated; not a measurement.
{"step": "CH3CH(CH3)OH* → CH3CH(CH3)O* + H*", "covered_by": "CO*, 10 in the cell, or 9.8 a nm²", "face": "Ru(0001)", "about": "Part of a network of reactions for the thermal atomic layer deposition of Ru on itself. The slab was cut from the crystal at rev-vdW-DF2's lattice (a = 2.711, c = 4.276 Å), and is 6.4 Å thick, with its lowest 50% of atoms held. In rev-vdW-DF2's tests of this slab with Cl, CO and an adatom, a finer k-mesh than the energies' moved an energy of adsorption by up to 0.01 eV (0.5%), a wider cell (where the site was the same) by 0.01 eV (0.6%), and more held layers by 0.07 eV (3.3%), where the percentages are of those energies' mean size.", "method": "Plane-wave PAW DFT in our DFT code. rev-vdW-DF2 made the structures and vibrations, from starts that learned potentials proposed, and r²SCAN+rVV10, optB88-vdW and RPBE are single points on those structures. optB88-vdW is close kin to rev-vdW-DF2, so their agreement shows little. RPBE has no dispersion, so it binds large fragments too weakly, to the slab and to each other. A star marks what is adsorbed. Energies are electronic, with no zero-point energy unless they say so. PET-MAD ran with D3 dispersion. The slab is Ru64, with its lowest 32 atoms held, in a cell of 1.02 nm² by 25 Å, with a dipole correction. Its k-mesh is 2×2 shifted for structures and 3×3 shifted for energies, which are extrapolated from a Gaussian smearing of 0.2 eV. Each energy had a search for lower electronic states. rev-vdW-DF2's also tested for a magnet, and the other methods have spin only where it found one. In a bond or a structure the slab's atoms are marked (s) and the layer's (l), and z is from the slab's highest atom under the layer alone. Atoms count as bonded within 1.22 times the sum of their covalent radii plus 0.1 Å, and hollows of different stacking aren't told apart. Wavenumbers are with the slab held still, so by the reduced mass the stretch of a bond to one of its atoms is too low, by up to about half where that atom is much the lighter. The layer is held still too, so the stretch of a heavy atom's bond to one of its light atoms can be several times too low. The layer's copies are spectators, and whatever the equation names is added to them. Every structure has that same count, which stay whole on the slab but are arranged anew, and its energy is taken against the layer alone, as its own search arranged it, which needn't be the lowest way. What is added can squeeze the spectators into the rest of a small cell, which can cost more than on a wide face at this coverage. Only a metal atom that is added, bare or in a complex, may bond to spectators, and not if one of its ligands is their like. Any other bond to one counts as another species, and so as another step. Whether such a layer would form, or last at a process's temperature, isn't tested here. Each reactant and product is at its lowest found, in a cell of its own with the whole layer.", "the_layer_alone_in_rev-vdW-DF2": {"copies_by_their_bonds": {"C to 3 Ru": 7, "C to 1 Ru": 3}}, "search": "The learned potential PET-MAD began 18 scans and 40 guesses with the bonds half made, tried tops in 112 further arrangements of the spectators, and refined the lowest. DFT tried 2 of its lowest paths, and a lower one may exist. Moves between sites, of the spectators too, are taken to be faster than the step.", "known_errors": ["Against 15 barriers of small molecules on Ru, Rh, Ir and NiAl, derived from measurements (three are those of functionals that match molecular beams, one of them RPBE), the mean absolute error was 0.41 eV (46% of the mean size) in rev-vdW-DF2, 0.50 (55%) in r²SCAN+rVV10, 0.35 (39%) in optB88-vdW and 0.16 (18%) in RPBE. On average rev-vdW-DF2 put the 7 from the gas 0.56 eV (77%) too low, the 5 splittings on the surface 0.29 eV (31%) too low and the 3 recombinations 0.28 eV (22%) too high. In rev-vdW-DF2, 29 differences between them of over 0.2 eV (0.87 on average) were 58% off, and 86% had the right sign. So rev-vdW-DF2 missed our pass mark (0.2 eV and 25%, with differences under 50% off and 85% right in sign). RPBE met it. Trends between faces are barely tested. No measured case had a halogen, a precursor or a large ligand, or was on Mo or a silicide.", "That check is of clean faces. Among spectators only two values were checked, water's binding among O on Ru and CO's barrier to burning among O on Rh (with 0.44 of a layer, against the measured 0.5), and the mean absolute error was 0.18 eV (20% of the mean size) in rev-vdW-DF2, 0.33 (37%) in r²SCAN+rVV10, 0.18 (21%) in optB88-vdW and 0.27 (30%) in RPBE. These are too few for a pass.", "A lower arrangement may exist. A fragment that is no step's reactant has seldom had such a start.", "Of 161 random states and tops on covered faces, a search twice as long from another seed found one lower by over 0.1 eV for 29 (18%), by 1.12 eV at most, and only a higher one for 25. It found one for 1 of the 2 that had none.", "In 14 random cases with no spin in the narrower cells, VASP's r²SCAN+rVV10 gave the saddles' heights over their two ends within 0.008 eV of this program's on average (1.0% of their mean size), and 0.04 eV at worst."], "outcome": "The top is a saddle that was converged on DFT's forces, with a negative curvature along its mode. DFT relaxations from its two sides gave the structures before and after it. Those could stop at 0.05 eV/Å, so either may be a shelf and no true minimum.", "top_above_the_reactants_eV": {"covered": {"rev-vdW-DF2": 1.01, "r²SCAN+rVV10": 1.03, "optB88-vdW": 1.07, "RPBE": 1.3, "range": "0.29 eV, 26% of their mean size (0.06 eV without RPBE)"}, "clean": {"rev-vdW-DF2": 0.7, "r²SCAN+rVV10": 0.75, "optB88-vdW": 0.75, "RPBE": 0.87}}, "top_above_the_free_molecule_eV": {"covered": {"rev-vdW-DF2": -0.03, "r²SCAN+rVV10": -0.22, "optB88-vdW": -0.1, "RPBE": 1.8, "range": "2.02 eV, 376% of their mean size (0.19 eV without RPBE)", "signs": "differ, but only by RPBE's"}, "clean": {"rev-vdW-DF2": -0.22, "r²SCAN+rVV10": -0.36, "optB88-vdW": -0.22, "RPBE": 0.84}}, "rise_of_the_top_from_the_clean_face_eV": {"rev-vdW-DF2": 0.18, "r²SCAN+rVV10": 0.14, "optB88-vdW": 0.12, "RPBE": 0.95, "range": "0.83 eV, 239% of their mean size (0.06 eV without RPBE)", "signs": "agree"}, "rates": {"about": "By transition-state theory, at kT/h over the highest in free energy of the top and the two sides, with no tunnelling, diffusion or count of equivalent paths. Where two fragments meet, a constant is per site, and is to be multiplied by both coverages. The adsorbate's atoms vibrate harmonically on a rigid slab, with imaginary modes and those under 50 cm⁻¹ raised to that, which understates the entropy of what is loosely bound. They leave out the layer's own vibrations and the entropy of its arrangements. The products apart have no energy here, so no rise to them is counted.", "°C": [200, 300, 400], "forward": {"rev-vdW-DF2_zero_point_change_to_the_top_eV": -0.2, "rev-vdW-DF2_prefactor_over_the_top_at_300_°C_per_s": "2.4e+12", "log10_rate_constant_per_s": {"rev-vdW-DF2": [3.8, 5.3, 6.4], "r²SCAN+rVV10": [3.6, 5.2, 6.3], "optB88-vdW": [3.1, 4.7, 5.9], "RPBE": [0.7, 2.7, 4.2], "range": [3.1, 2.6, 2.2], "range_without_RPBE": [0.7, 0.6, 0.5]}}, "from_the_gas": {"about": "Of an ideal gas that is trapped at every collision, and then either leaves or takes this step, on 15 sites a nm². It assumes a free way to where the path begins, which may be a ready hole in the layer, so the real chance may be orders of magnitude lower.", "collisions_per_site_and_s_at_10_Pa": [10000.0, 9500.0, 8700.0], "log10_chance_per_collision_if_the_way_in_is_free": {"rev-vdW-DF2": [-3.7, -3.9, -4.0], "r²SCAN+rVV10": [-1.7, -2.2, -2.6], "optB88-vdW": [-3.0, -3.3, -3.4], "RPBE": [-23.2, -20.0, -17.7], "range": [21.5, 17.8, 15.1], "range_without_RPBE": [2.0, 1.7, 1.4]}}}, "in_rev-vdW-DF2": {"apart": {"CH3CH(CH3)OH*": "O to 1 Ru", "H*": "H to 3 Ru"}, "along_the_path": {"before": {"eV_against_the_top_on_the_structures_mesh": -0.7, "parting_O11–H12_Å": 0.98, "bonded": "no bond to the slab"}, "top": {"eV_against_the_top_on_the_structures_mesh": 0.0, "parting_O11–H12_Å": 1.4, "bonded": "O to 2 Ru; H to 1 Ru"}, "after": {"eV_against_the_top_on_the_structures_mesh": -0.73, "parting_O11–H12_Å": 2.77, "bonded": "O to 3 Ru; H to 3 Ru"}}, "at_the_top": {"bonds_to_the_slab_Å": {"O11–Ru(s)": [2.18, 2.23], "H12–Ru(s)": [1.73]}, "own_bonds_Å": {"C1–C5": 1.52, "C5–C7": 1.52, "C5–O11": 1.48}, "bader_charge_e": -0.09, "bader_charges_e": {"C1": 0.02, "C5": 0.39, "C7": 0.02, "O11": -0.95}, "work_function_eV": {"the_layer_alone": 6.91, "with_it": 6.17}, "wavenumbers_cm-1": "792i 91 150 164 174 217 229 245 283 387 445 512 618 741 864 908 919 1054 1126 1143 1157 1305 1332 1336 1364 1385 1426 1436 1450 2790 2960 2991 3020 3028 3078 3090", "to_the_nearest_spectators_Å": ["H6–O(l) 2.01", "H12–C(l) 2.23", "H8–O(l) 2.24"], "structure_Å": "C1 0.00 0.00 3.16; H2 0.73 -0.81 3.25; H3 0.13 0.70 3.99; H4 0.22 0.60 2.24; C5 -1.43 -0.50 3.10; H6 -2.12 0.33 3.26; C7 -1.78 -1.58 4.10; H8 -1.14 -2.46 4.03; H9 -1.66 -1.15 5.11; H10 -2.83 -1.89 4.00; O11 -1.74 -0.94 1.72; H12 -2.89 -1.65 1.35; Ru(s) -0.96 -2.08 -0.03; Ru(s) -2.29 0.20 -0.06; Ru(s) -3.75 -2.16 -0.06; O(l) -2.36 2.25 2.70; C(l) -4.80 -2.76 1.52; O(l) 0.54 -3.06 2.67"}}, "notes": ["In RPBE the reactant lies above the free molecule at this structure, so barriers and rates from that state mean little there."], "doubts": ["The barrier to getting through the layer from the gas has no estimate here, and may be what limits this step."], "run_times": ["a search for a fragment's layers with the learned potential PET-MAD (104 atoms): 2,716 s on 16 vCPUs (AMD EPYC).", "anneals by molecular dynamics, and relaxations with a learned potential, and not DFT (84 atoms): 67 s on one shared H100.", "relaxations with a learned potential, and not DFT (84 atoms): 2 s on one shared H100.", "rev-vdW-DF2 relaxation of a slab in our DFT code, 4 runs (84 atoms): 60 to 220 s each on 16 vCPUs (AMD EPYC, Intel Xeon).", "rev-vdW-DF2 single point on a slab in our DFT code, with a search for lower electronic states, 4 runs (84 to 96 atoms): 28 to 1,026 s each on 16 vCPUs (AMD EPYC, Intel Xeon).", "a search for a fragment's poses with the learned potential PET-MAD (76 atoms): 499 s on 16 vCPUs (AMD EPYC).", "a search for a step's saddles with the learned potential PET-MAD, 2 runs (76 to 96 atoms): 383 to 1,268 s each on 16 vCPUs (AMD EPYC, Intel Xeon).", "a search for a fragment's poses among spectators with the learned potential PET-MAD (96 atoms): 730 s on 16 vCPUs (Intel Xeon).", "rev-vdW-DF2 search for a saddle and its ends in our DFT code, with the learned potential PET-MAD choosing the steps (96 atoms): 2,132 s on 16 vCPUs (Intel Xeon).", "r²SCAN+rVV10 single point on a slab in our DFT code, with a search for lower electronic states, 2 runs (84 to 96 atoms): 264 to 612 s each on 16 vCPUs (Intel Xeon).", "optB88-vdW single point on a slab in our DFT code, with a search for lower electronic states, 2 runs (84 to 96 atoms): 67 to 328 s each on 16 vCPUs (AMD EPYC, Intel Xeon).", "RPBE single point on a slab in our DFT code, with a search for lower electronic states, 2 runs (84 to 96 atoms): 48 to 66 s each on 16 vCPUs (AMD EPYC, Intel Xeon).", "rev-vdW-DF2 force constants of an adsorbate by finite differences in our DFT code, 2 runs (96 atoms): 745 to 2,001 s each on 16 vCPUs (AMD EPYC, Intel Xeon)."]}